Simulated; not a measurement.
{"formula": "Mn3Ga", "space_group": "P4mm", "property": "optical response and colour of a metal", "method": {"name": "r²SCAN", "program": "dft", "known_error": "In our tests on 21 metals, its reflectance near 633 nm missed the measured one by 4 percentage points in the median, but by 19 to 28 in copper, TiN and AuAl₂, and in an earlier test by 38 in VN."}, "notes": ["The spectrum is that of independent particles, without local fields or spin–orbit coupling. The free electrons' damping isn't calculated, but taken as 0.1 eV. The transitions between bands are smeared by 0.1 eV, and their lifetimes, which would smooth peaks and dips, are left out.", "A reflectance is a flat surface's at normal incidence, and the colour is that of its mirror reflection in daylight. They and ε are means over polarisations. The film is free-standing and has that mean ε, and the sunlight is AM1.5G. The sphere is far smaller than the wavelength, and a value for a range is a mean over photon energy.", "These are the figures of the magnetic order that is given, and can change much with that order. The plasma energy and colour can be far off if the moments are false.", "The lowest plasmon is taken as the first energy at which ε₁ rises through zero with an ε₂ under 2, or under 5 if that zero is sharp. The strongest peak of energy loss can lie far higher. Over 8 eV ε₁ often grazes zero, so the plasmon can be many eV wide, and another zero could have counted. Its energy hasn't been tested against measurement.", "The remaining notes are on the crystal's structure and ground state.", "r²SCAN can give a metal moments that are too large, or that the real one lacks, and can choose the wrong order.", "r²SCAN's large moments on Mn made several metals' volumes over 5% too large in our tests."], "caution": "The crystal's structure or ground state is in some doubt; see the notes after the results.", "structure": {"cell": {"a": 3.852, "c": 3.842}, "sites": [["Mn", "1a", 0, 0, 0], ["Mn", "2c", 0.5, 0, 0.4814], ["Ga", "1b", 0.5, 0.5, 0.9648]], "relaxed_in": "r²SCAN", "starting_structure": "a calculated one from the Alexandria database"}, "values": {"unscreened_plasma_energy_of_free_electrons_eV": 2.98, "least_unscreened_plasma_energy_over_polarisations_eV": 2.53, "polarisation_of_plasmon_and_onset": "along c", "lowest_plasmon_eV": 16.51, "interband_onset_eV": null, "reflectance_percent": {"450 nm": 52, "550 nm": 57, "633 nm": 56, "650 nm": 56}, "permittivity_at_633_nm": {"ε1": -1.5, "ε2": 21}, "interband_ε2": {"0.5 eV": 91, "0.75 eV": 52, "1 eV": 48, "1.25 eV": 32, "1.5 eV": 21, "2 eV": 20, "3 eV": 12, "5 eV": 7.9}, "plasmonic_quality_−ε1/ε2_at_633_nm": 0.07, "colour_CIELAB": {"L*": 79, "a*": -1, "b*": 4, "C*": 4}, "sunlight_absorbed_by_an_opaque_piece_percent": 40, "daylight_through_a_10_nm_film_percent": 24, "width_of_hyperbolic_range_eV": 0.0, "absorption_of_a_small_sphere_in_water_um2_per_um3": {"400 to 700 nm": 17, "700 to 1350 nm": 5.3}, "mean_interband_ε2_from_800_to_2500_nm": 45}, "ground_state": {"method": "r²SCAN", "program": "dft", "energy_above_hull_meV_per_atom": 47, "magnetic_order": "antiferromagnetic", "kind_of_order_is_decided_in_this_method": false}, "notes_on_the_results": {"notes": ["The free electrons' plasma energy is 2.98 eV (2.5 across c and 3.7 along c). The plasmon is given for light polarised along c, where the crystal conducts best. That polarisation's ε₁ first rises through zero at 3.19 eV, but with an ε₂ of 9.1 that is too damped to count as a plasmon. The lowest zero that is sharp, or has little loss, is the plasmon at 16.51 eV.", "Up to 8 eV, the mean ε₂ of the transitions between bands has a local peak of 7.2 at 6.5 eV. For light polarised along c, the ε₂ of the transitions between bands is already over 1 at 0.3 eV, the lowest energy that is looked at, so no onset is given. A clear window, in which it stays under 1 just above the plasmon, is looked for only where the plasmon lies under 5 eV.", "At 633 nm, by axis, ε is 1.0 + 21i across c and −6.5 + 21i along c. Depending on the polarisation, it reflects 53% across c and 61% along c, a contrast of 8 points.", "The absorption of a small sphere of it in water has no strong, clear peak between 0.5 and 5 eV, but rises to 62 μm² per μm³ by 5 eV. The sphere's plasmon needs ε₁ near −3.5 and a small ε₂.", "From 3.19 eV to 3.75 eV, ε₁ is negative for one polarisation and positive for another, and that is the widest of several such stretches. But to count as hyperbolic it has to be larger in size than ε₂ in both, and no such range is 0.05 eV wide. Within that stretch it comes nearest at 3.40 eV, where ε is −1.6 + 11i across c and 2.0 + 10i along c.", "The remaining notes are on the crystal's structure and ground state.", "The crystal's relaxation moved far from the starting structure.", "The crystal's relaxation began in space group Pmm2 with 4 atoms in the primitive cell, and ended within 0.03 Å of the higher symmetry of space group P4mm.", "The crystal lies 47 meV per atom above another structure of this formula, one from the Materials Project in space group I4/mmm.", "Another structure of this formula, one from the Materials Project in space group P6_3/mmc, lies 28 meV per atom below the crystal.", "The magnetic order is undecided, since the lowest states are too close to rank with confidence."]}, "run_times": {"this_property": ["r²SCAN single point with independent-particle optics (8 atoms, 810 k-points, 405-point k-mesh for the optics, 125 bands, k·p interpolation between the k-points, spin-polarised): 2.4 min on 4 vCPUs (AMD EPYC)."]}}